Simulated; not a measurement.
{"formula": "AlP", "space_group": "F-43m", "property": "point defect", "of": {"defect": "Ti on Al's site"}, "method": {"name": "DD-RSH-CAM supercell at one k-point, with the atoms relaxed from where r²SCAN left them after a search in PBEsol, and corrected for its size, with r²SCAN's changes of energy in a larger supercell of 128 atoms", "program": "Our DFT code for the hybrid's energies, with VASP 6.6.1 for the search and the defect's orbitals, our DFT code for the band gap and the permittivities, and pydefect 0.10.1 for the correction", "known_error": "Seventeen donors' levels were 0.19 eV from measured ones on average, but the six deeper than 0.1 eV were 0.4 off and the worst 1.7; those tests had no larger supercell and no relaxation in the hybrid. Those checks against measurement, and any on this hybrid's levels in the notes, took its energies from VASP, and weren't repeated with our DFT code's, which are used here."}, "notes": ["Where Ti has a partly filled d or f shell, its levels are less sure, since its starting structures and spins are r²SCAN's, and a hybrid too can misplace such a shell.", "Each charge's spin was chosen in PBEsol, at a k-point that splits degenerate levels, so a higher one may be the true one. Only the nearest neighbours are listed, so longer bonds may be left out.", "The remaining notes are on the crystal's structure and ground state.", "The gap in r²SCAN is typically 20 to 30% too narrow, by our tests."], "structure": {"cell": {"a": 5.479}, "sites": [["Al", "4a", 0, 0, 0], ["P", "4c", 0.25, 0.25, 0.25]], "relaxed_in": "r²SCAN", "starting_structure": "a measured one from the Crystallography Open Database"}, "values": {"host_band_gap_eV": 2.5, "stable_charges": [1, 0, -1], "transition_levels": [{"charges": "+1/0", "above_valence_band_eV": 0.93, "below_conduction_band_eV": 1.58}, {"charges": "0/-1", "above_valence_band_eV": 2.23, "below_conduction_band_eV": 0.28}], "capture_of_a_carrier": {"charge_before": 1, "captures": "electron", "zero_phonon_line_eV": 1.58, "relaxation_energy_eV": 0.25, "mean_phonon_energy_meV": 49, "huang_rhys_factor": null, "classical_barrier_to_nonradiative_capture_eV": null, "emission_peak_if_radiative_eV": 1.33, "emission_width_at_300_K_eV": 0.3}}, "ground_state": {"method": "r²SCAN", "program": "our DFT code", "energy_above_hull_meV_per_atom": 0, "magnetic_order": "none"}, "notes_on_the_results": {"notes": ["Charges from +1 to −3 were calculated, in a supercell of 54 atoms whose images lie 11.6 Å apart. There, at one mean-value k-point, away from Γ, VASP relaxed 16 defect structures with PBEsol, and then, with r²SCAN, the best at each charge that the defect held. A relaxation stops, often at its first step in the second functional, once it is predicted to gain under 4 meV more in the first or 8 meV in the second, and that gain is counted. One that runs out of steps may have up to 50 meV left. The size correction (after Kumagai and Oba) uses a static permittivity of 9.5.", "VASP then relaxed the perfect cell and five of the defect's structures in DD-RSH-CAM, on the same lattice. The perfect cell's atoms hardly moved. The valence-band top is the perfect cell's highest level, moved by r²SCAN's step from its k-point to the true top, and the gap of 2.5 eV is DD-RSH-CAM's by our DFT code. DD-RSH-CAM's share of exact exchange falls from 100% at short range to 14% at long range, which is the inverse of the crystal's electronic permittivity, and is half way between at 0.4 Å. Our DFT code then relaxed each of VASP's DD-RSH-CAM supercells further, with its own PAW files, starting from VASP's spins, and sought no other spin. The hybrid's structures, energies and forces, the potentials for its size corrections and the perfect cell's moves, gain and levels are all our DFT code's. VASP's runs give only the shapes and heights of the defect's orbitals, which decide whether a state counts, and the atoms' shares of the spin.", "With r²SCAN, VASP also relaxed the states that are stable or nearly so in a larger supercell, of 128 atoms whose images lie 15.5 Å apart, and corrected them likewise. That changed their energies by +0.02 eV at +1, +0.01 eV at 0 and −0.02 eV at −1. DD-RSH-CAM wasn't run in that cell, and its energies at those charges are given the same changes.", "As the Fermi level rises through the gap, the defect's charge goes from +1 to 0, then −1. (+1/0) lies 0.93 eV above the valence-band top and 1.58 eV below the conduction-band bottom. (0/−1) lies 2.23 eV above the valence-band top and 0.28 eV below the conduction-band bottom.", "Counting from the valence-band top, the study from r²SCAN's energies, in HSE06's gap of 2.3 eV, has (+1/0) at 1.34 eV; (0/−1) at 2.21 eV. That puts (+1/0) 0.95 eV and (0/−1) 0.08 eV below HSE06's conduction-band bottom.", "At a charge of +1, it has 4 P at 2.39 Å, where Al had 4 P at 2.37 Å. At a charge of 0, with one unpaired electron and 91% of the atoms' spin on one Ti, it has 4 P at 2.44 Å, where Al had 4 P at 2.37 Å. At a charge of −1, with two unpaired electrons and 92% of the atoms' spin on one Ti, it has 4 P at 2.46 to 2.49 Å, where Al had 4 P at 2.37 Å.", "In DD-RSH-CAM some of the charge is in a band at a charge of −2 and −3, so those are left out.", "At a charge of +1 the defect can capture an electron from the conduction-band bottom, which frees 1.58 eV. The atoms then move, by 0.9 amu^½ Å in mass-weighted distance, and give 0.25 eV to phonons, so the emission peaks at 1.33 eV. Of that relaxation, 0.06 eV is the correction for the cell's size, mostly for the ions' polarisation beyond it. The motion and its forces are only those within the cell. By the forces that set off that motion, the phonons' mean energy is 49 meV. That makes the band 0.26 eV wide at half its height in the cold, and 0.30 eV at 300 K. The classical barrier to capture and the Huang–Rhys factor are too sensitive to the small forces that were left on the initial structure to be given. Any error in DD-RSH-CAM's gap passes into these energies. Stiff modes rule the phonons' mean energy, so a Huang–Rhys factor made from it would be a lower bound. This hybrid's light wasn't checked against measurement."]}, "run_times": {"this_property": ["Our DFT code, r²SCAN DFPT permittivity and Born charges with their ground state (2 atoms, 6×6×6 k-mesh, 6×6×6 k-mesh for the density and further k-points of its own for the field's response): 5 s on 4 vCPUs (AMD EPYC 9R45).", "Our DFT code, RPA@r²SCAN dielectric matrix at one q-point with its ground state (2 atoms, 2×2×2 k-mesh, 369 empty bands, 150 eV screening cutoff): 2 s on 4 vCPUs (AMD EPYC).", "Our DFT code, DD-RSH-CAM single point (2 atoms, 6×6×6 k-mesh): 4 s on 16 vCPUs (AMD EPYC).", "Our DFT code, DD-RSH-CAM's screened stand-in single point with band energies (2 atoms, 6×6×6 k-mesh, bands at 2 k-points): 6 s on 16 vCPUs (AMD EPYC).", "Our DFT code, r²SCAN single point (2 atoms, 6×6×6 k-mesh): 3 s on 4 vCPUs (Intel Xeon).", "Our DFT code, HSE06 single point with band energies (2 atoms, 6×6×6 k-mesh, bands at 2 k-points): 7 s on 16 vCPUs (Intel Xeon).", "Our DFT code, r²SCAN single point with band energies (2 atoms, 432 k-points, bands at 4 k-points): 3 s on 4 vCPUs (Intel Xeon).", "Our DFT code, r²SCAN DFPT Γ-point phonons, permittivity and Born charges with their ground state (2 atoms, 6×6×6 k-mesh, 6×6×6 k-mesh for the density and further k-points of its own for the field's response): 7 s on 4 vCPUs (Intel Xeon).", "pydefect, finite-size charge corrections, 29 runs: 2 to 3 s each on 4 vCPUs, summing to 68 s.", "Our DFT code, DD-RSH-CAM single point of a supercell, 2 runs (54 atoms, 1 k-point): 45 s and 2.5 min (spin-polarised) on 4 vCPUs (Intel Xeon).", "Our DFT code, DD-RSH-CAM further relaxation of a supercell's atoms, 6 runs (54 atoms, 1 k-point): from 1.8 min (1 step) to 14 min (spin-polarised, 3 steps) on 4 vCPUs (Intel Xeon), summing to 52 min.", "Its runs, timed or not, include those on the perfect crystal, and the semilocal search for the defect's structures."]}}